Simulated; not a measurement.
{"formula": "Y2Au4ZnAl3", "space_group": "P-4m2", "property": "Mössbauer parameters", "of": {"nucleus": "197Au"}, "method": {"name": "r²SCAN", "program": "dft", "known_error": "Those of linear gold(I) were 11 to 38% too small, and those of square-planar gold(III) up to 1.9 mm/s off, most of all where the measured one is near zero."}, "notes": ["Spin–orbit coupling is left out, which can move the gradients at and beside Au. In our tests it moved some heavy elements' by next to nothing, and Bi's in Bi₂Se₃ by over half.", "The line was fitted to shifts from −1.47 to +2.45 mm/s, so one outside that range may be further off."], "values": {"sites": {"Au1": {"isomer_shift_mm_per_s": null, "quadrupole_splitting_mm_per_s": -1.02, "Vzz_1e21_V_per_m2": -9.62, "asymmetry": 0, "Vzz_axis": "along c"}, "Au2": {"isomer_shift_mm_per_s": null, "quadrupole_splitting_mm_per_s": -0.98, "Vzz_1e21_V_per_m2": -9.27, "asymmetry": 0, "Vzz_axis": "along c"}, "Au3": {"isomer_shift_mm_per_s": null, "quadrupole_splitting_mm_per_s": -0.96, "Vzz_1e21_V_per_m2": -8.33, "asymmetry": 0.75, "Vzz_axis": "at right angles to c"}}}, "structure": {"cell": {"a": 4.313, "c": 10.455}, "sites": [["Y", "2g", 0, 0.5, 0.2532], ["Au", "1a", 0, 0, 0], ["Au", "1b", 0.5, 0.5, 0], ["Au", "2g", 0, 0.5, 0.6352], ["Zn", "1c", 0.5, 0.5, 0.5], ["Al", "1d", 0, 0, 0.5], ["Al", "2g", 0, 0.5, 0.8685]], "relaxed_in": "r²SCAN", "starting_structure": "a calculated one from the Alexandria database"}, "ground_state": {"method": "r²SCAN", "program": "dft", "energy_above_hull_meV_per_atom": 19, "magnetic_order": "none"}, "notes_on_the_results": {"notes": ["The parameters are for atoms at rest. Velocities are for the γ ray of 77.3 keV. The splitting has the sign of eQVzz, for the ground level's tabulated quadrupole moment Q of +547 mb (Stone, IAEA, INDC(NDS)-0833, 2021). A site's number counts its element's sites in the structure's order.", "At Au1 the isomer shift comes out as +3.95 mm/s.", "At Au2 the isomer shift comes out as +3.99 mm/s.", "At Au3 the isomer shift comes out as +5.37 mm/s.", "By Löwdin's projections in the DFT code, Au1's d orbitals hold 9.60 electrons, and dxy + dx²−y² − (dxz + dyz)/2 − dz² is +0.01, with z along the axis of Vzz; Au2's d orbitals hold 9.60 electrons, and dxy + dx²−y² − (dxz + dyz)/2 − dz² is +0.02, with z along the axis of Vzz; Au3's d orbitals hold 9.59 electrons, and dxy + dx²−y² − (dxz + dyz)/2 − dz² is +0.02, with z along the axis of Vzz. These counts move charge from anions to cations, so they compare only between sites with like neighbours, and to about 0.03 electron. A positive imbalance makes Vzz more positive, but uneven p orbitals, which aren't counted, often outweigh it.", "The isomer shift is against a source in Pt, from the density at the nucleus by a straight line that is fitted to the measured shifts of 12 sites. It misses those by nearly a fifth of their range, so the shift isn't given as a value."]}, "run_times": {"this_property": ["r²SCAN single point with electric field gradients (10 atoms, 2,000 k-points): 2.4 min on 4 vCPUs (Intel Xeon).", "r²SCAN single point with electric field gradients on a coarser k-mesh as a check (10 atoms, 968 k-points): 95 s on 4 vCPUs (Intel Xeon).", "r²SCAN single point (10 atoms, 432 k-points): 33 s on 4 vCPUs (AMD EPYC).", "Together these used 18 vCPU-minutes."]}}